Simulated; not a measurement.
{"formula": "MnP3O9", "space_group": "Pccn", "property": "orbital make-up of the electronic states", "method": {"name": "r²SCAN+U (U = 1.7 eV on Mn), with Löwdin's projections of the states", "program": "our DFT code", "known_error": "In our tests on eleven compounds of Cr to Ni, VASP's U, which acts on other orbitals than our DFT code's, gave the d states 1 to 9 points more of the valence edge, in one made the lowest empty state another band's, and moved the d states' centre up by up to 0.4 eV and the anion's p down by up to 0.6 in the five where those were compared, while another choice of orbitals often changes a share by 10 to 60% of itself."}, "notes": ["Our DFT code projects the states on free atoms' orbitals, made orthogonal by Löwdin's method, and our own script averages over energy, so counts and shares are approximate.", "A shell's centre is the mean energy of the middle 80% of its filled states, over all its element's atoms, and its marks are the means around their 10% and 90% points. Its count includes its share of the bonds, so a formally empty shell has one too.", "What a shell has below the lowest energy that is counted, as in the 2s bands of N, O and F, is left out, so its count can be short.", "Energies are from the valence-band top, and states are counted down to −12 eV. A shell may have gaps between its marks, so its centre is a mean and needn't be a level. Weight in a distant band can pull a mark far out, and the centre too.", "The U lowers the filled states of the shell that it acts on and raises the empty ones, so these figures depend on its size.", "The shares of the highest filled and the lowest empty state are means over any states that are degenerate with them. Those within 0.3 eV can differ, since a flatter band nearby can outweigh that state.", "The rest of the states lies in shells that aren't named, such as most elements' outer s, or in no orbital, as between the atoms. Most metals' empty p shells aren't projected on, so their neighbours' counts and shares take in part of that weight.", "The remaining notes are on the crystal's structure and ground state.", "In our tests on oxides, the gap in r²SCAN with a U missed measured ones by 0.5 eV on average, and was about as often too wide as too narrow.", "r²SCAN+U can choose the wrong magnetic order, or give one to a crystal that really has none."], "caution": "The crystal's structure or ground state is in some doubt; see the notes after the results.", "structure": {"cell": {"a": 6.407, "b": 10.729, "c": 9.71}, "sites": [["Mn", "4a", 0, 0, 0], ["P", "4c", 0.25, 0.25, 0.0834], ["P", "8e", 0.1333, 0.6357, 0.7855], ["O", "4d", 0.25, 0.75, 0.2119], ["O", "8e", 0.0932, 0.1925, 0.6903], ["O", "8e", 0.1095, 0.5338, 0.6809], ["O", "8e", 0.1518, 0.1525, 0.995], ["O", "8e", 0.2345, 0.6016, 0.9167]], "relaxed_in": "r²SCAN+U (U = 1.7 eV on Mn)", "starting_structure": "a calculated one from the Open Quantum Materials Database"}, "values": {"filled_shells": {"Mn 3d": {"electrons_per_atom": 4.8, "centre_eV": -3.52, "lower_mark_eV": -6.4, "upper_mark_eV": -0.8}, "P 3p": {"electrons_per_atom": 1.0, "centre_eV": -6.25, "lower_mark_eV": -9.8, "upper_mark_eV": -2.5}, "O 2p": {"electrons_per_atom": 4.9, "centre_eV": -3.73, "lower_mark_eV": -7.6, "upper_mark_eV": -1.3}}, "shares_within_0.3_eV_of_the_valence_band_top_percent": {"O 2p": 49, "Mn 3d": 42, "P 3p": 2, "the rest": 6}, "shares_within_0.3_eV_of_the_conduction_band_bottom_percent": {"Mn 3d": 61, "O 2p": 26, "P 3p": 2, "the rest": 11}, "shares_of_the_highest_filled_state_percent": {"O 2p": 53, "Mn 3d": 39, "P 3p": 1, "the rest": 6}, "shares_of_the_lowest_empty_state_percent": {"Mn 3d": 62, "O 2p": 24, "P 3p": 2, "the rest": 12}}, "ground_state": {"method": "r²SCAN+U", "program": "our DFT code", "energy_above_hull_meV_per_atom": 0, "magnetic_order": "antiferromagnetic"}, "notes_on_the_results": {"notes": ["The remaining notes are on the crystal's structure and ground state.", "The electrons with a U may settle in several states, and this is the lowest that a search found in this cell."]}, "run_times": {"this_property": ["Our DFT code, r²SCAN+U single point with density of states (52 atoms, 36 k-points, 324-point k-mesh for the density of states, spin-polarised): 5.6 min on 16 vCPUs (AMD EPYC)."]}}